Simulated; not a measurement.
{"formula": "HfZr3O8", "space_group": "I-42m", "property": "point defect", "of": {"defect": "interstitial H"}, "method": {"name": "HSE06 supercell at one k-point, with the atoms relaxed from where r²SCAN left them after a search in PBEsol, and corrected for its size, with r²SCAN's changes of energy in a larger supercell of 144 atoms", "program": "VASP 6.6.1, with our DFT code for the band gap and the permittivities, and pydefect 0.10.1 for the correction", "known_error": "Hydrogen's levels were 0.09 eV from measured ones on average in eight semiconductors, though in wide gaps it came out deep where a shallow state is also seen; those tests had no larger supercell and no relaxation in the hybrid."}, "notes": ["Charges from +1 to −1 were calculated, in a supercell of 60 atoms whose images lie 9.6 Å apart. There, at one mean-value k-point, away from Γ, VASP relaxed 17 defect structures with PBEsol, and then, with r²SCAN, the best at each charge that the defect held. A relaxation stops, often at its first step in the second functional, once it is predicted to gain under 4 meV more in the first or 8 meV in the second, and that gain is counted. One that runs out of steps may have up to 50 meV left. The size correction (after Kumagai and Oba) uses a static permittivity of 18 to 86 by axis.", "Only its likeliest places were calculated, so a lower one may have been missed. Only the nearest neighbours are listed, so longer bonds may be left out.", "The remaining notes are on the crystal's structure and ground state.", "The gap in r²SCAN is typically 20 to 30% too narrow, by our tests."], "caution": "Some of these results are doubtful; see the notes after them.", "values": {"host_band_gap_eV": 5.84, "stable_charges": [1, -1], "transition_levels": [{"charges": "+1/-1", "above_valence_band_eV": 4.06, "below_conduction_band_eV": 1.78}]}, "structure": {"cell": {"a": 5.084, "c": 10.444}, "sites": [["Hf", "2a", 0, 0, 0], ["Zr", "2b", 0, 0, 0.5], ["Zr", "4d", 0, 0.5, 0.25], ["O", "8i", 0.2487, 0.2487, 0.098], ["O", "8i", 0.2501, 0.2501, 0.8487]], "relaxed_in": "r²SCAN", "starting_structure": "an ordered model of a disordered alloy, made by putting other elements into a structure from the Materials Project or the Crystallography Open Database and relaxing it with the learned potential PET-OMat"}, "ground_state": {"method": "r²SCAN", "program": "our DFT code", "energy_above_hull_meV_per_atom": 32, "magnetic_order": "none"}, "notes_on_the_results": {"notes": ["VASP then relaxed the perfect cell and four of the defect's structures in HSE06, on the same lattice. The perfect cell's atoms hardly moved. The valence-band top is the perfect cell's highest level, moved by r²SCAN's step from its k-point to the true top. The gap of 5.84 eV is HSE06's by our DFT code on r²SCAN's structure, plus the 0.01 eV by which relaxing widened it at the cell's k-point. These values leave out spin–orbit coupling, which hardly changes the ground state's gap.", "With r²SCAN, VASP also relaxed the states that are stable or nearly so in a larger supercell, of 144 atoms whose images lie 12.0 Å apart, and corrected them likewise. That changed their energies by −0.05 eV at +1, −0.01 eV at 0 and −0.09 eV at −1. HSE06 wasn't run in that cell, and its energies at those charges are given the same changes.", "As the Fermi level rises through the gap, the defect's charge goes from +1 to −1. (+1/−1) lies 4.06 eV above the valence-band top and 1.78 eV below the conduction-band bottom. It takes more than one electron at once (negative U), and there the charge 0 lies 1.49 eV higher.", "Counting from the valence-band top, the study from r²SCAN's energies, in HSE06's gap of 5.83 eV on r²SCAN's structure, has (+1/−1) at 3.97 eV.", "At a charge of +1, it has 1 O at 0.98 Å. At a charge of −1, it has 2 Zr at 2.04 to 2.11 Å and 6 O at 2.16 to 2.37 Å.", "The defect's own relaxation in HSE06 gained 0.01 eV at +1, 0.08 eV at 0 and 0.01 eV at −1.", "From H₂ gas at 1000 K and 1 bar, whatever else that would form, H⁺ costs −1.89 eV with the Fermi level at the valence-band top.", "HSE06 often makes so wide a gap too narrow, by a few tenths of an eV or, in the widest, by over 2 eV, so levels may lie further from one edge or both than is given, and one just inside the true gap may be missed."]}, "run_times": {"this_property": ["Our DFT code, HSE06 single point with band energies (12 atoms, 75 k-points, bands at 7 k-points): 78 s on 16 vCPUs (AMD EPYC).", "Our DFT code, r²SCAN single point with band energies (12 atoms, 147 k-points, bands at 4 k-points): 10 s on 4 vCPUs (AMD EPYC).", "Our DFT code, r²SCAN DFPT Γ-point phonons, permittivity and Born charges with their ground state (12 atoms, 75 k-points, 75-point k-mesh for the density and further k-points of its own for the field's response): 21 s on 16 vCPUs (AMD EPYC).", "pydefect, finite-size charge corrections, 27 runs: 2 to 3 s each on 4 vCPUs (AMD EPYC), summing to 61 s.", "Its runs, timed or not, include those on the perfect crystal, and the semilocal search for the defect's structures."]}}